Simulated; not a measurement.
{"formula": "W3Mo", "space_group": "R-3m", "property": "Bader charges", "method": {"name": "r²SCAN, with Bader's analysis of the density", "program": "our DFT code", "known_error": "In our tests on over 100 crystals, our DFT code's and VASP's mean charges of an element differed by 0.01 e in the median, and by about 0.3 e at most, in perchlorates, where our DFT code's match a calculation with all the electrons."}, "notes": ["A Bader charge is not an oxidation state: in a salt it's usually smaller, and in an alloy it also counts how the atoms share the space.", "Our own script averages the atoms' charges, and gives any maximum of the density on a bond between two like atoms of a non-metal or metalloid to those atoms.", "Electrons between the atoms, as in an electride, count as an atom's unless the density has a maximum there.", "The values leave out spin–orbit coupling."], "values": {"mean_charges_e": {"W": -0.05, "Mo": 0.16}, "mean_basin_volumes_Å3": {"W": 16.2, "Mo": 14.8}}, "structure": {"cell": {"a": 8.95, "c": 2.741}, "sites": [["W", "9d", 0.5, 0, 0.5], ["Mo", "3b", 0, 0, 0.5]], "relaxed_in": "r²SCAN", "starting_structure": "a calculated one from the Alexandria database"}, "ground_state": {"method": "r²SCAN", "program": "our DFT code", "energy_above_hull_meV_per_atom": 3, "magnetic_order": "none"}, "run_times": {"this_property": ["Our DFT code, r²SCAN single point with Bader charges (4 atoms, 3,456 k-points): 26 s on 4 vCPUs (AMD EPYC)."]}}